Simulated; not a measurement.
{"formula": "TlCuZrTe2Se", "space_group": "Cmcm", "property": "refractive index and optical absorption", "method": {"name": "r²SCAN+rVV10 by independent particles, moved to HSE06's gap, without excitons, local fields, phonons or spin–orbit coupling", "program": "dft"}, "notes": ["The remaining notes are on the crystal's structure and ground state.", "r²SCAN+rVV10 puts Cu's and Ag's filled d levels too high, so such a compound's gap is typically 0.6 to 1.1 eV too narrow, and can close."], "caution": "Some of these results are doubtful; see the notes after them.", "values": {"refractive_index_at_589_nm": null, "onset_of_direct_absorption_at_1_per_μm_eV": null}, "structure": {"cell": {"a": 4.006, "b": 15.09, "c": 10.346}, "sites": [["Tl", "4c", 0, 0.2652, 0.25], ["Cu", "4c", 0, 0.532, 0.25], ["Zr", "4a", 0, 0, 0], ["Te", "8f", 0, 0.3643, 0.552], ["Se", "4c", 0, 0.9397, 0.25]], "relaxed_in": "r²SCAN+rVV10", "starting_structure": "a calculated one from the Open Quantum Materials Database"}, "ground_state": {"method": "r²SCAN+rVV10", "program": "dft", "energy_above_hull_meV_per_atom": 0, "magnetic_order": "none"}, "notes_on_the_results": {"notes": ["The unshifted direct gap is under 0.15 eV. The dipoles grow as one over that gap, and a shift doesn't shrink them, so the absorption near the edge can be far too high. So none of the figures in these notes is given as a value.", "Optical spectrum by independent particles, in the DFT code with r²SCAN+rVV10, without excitons, local fields, phonons or spin–orbit coupling. Every transition is moved up by 0.34 eV, which makes the least direct gap 0.41 eV, as in HSE06. That is also its band gap.", "The transition across r²SCAN+rVV10's least direct gap, at Γ, is forbidden or nearly so: its Kane energy 2|p|²/m is under 0.01 eV. The first one at that point whose mean Kane energy is 1 eV or more lies 0.27 eV higher.", "Averaged over polarisations, absorption reaches 1 per μm (10⁴ cm⁻¹) at 0.63 eV, which is 0.22 eV above the band gap of 0.41 eV, and 10 per μm at 0.79 eV. At 589 nm (2.10 eV) it is 28 per μm.", "Some polarisation reaches 1 per μm at 0.59 eV, and at 0.95 eV all of them do, a spread of 0.36 eV. By axis, it is first reached at 0.59 eV along a, 0.95 eV along b and 0.93 eV along c.", "Up to 7 eV, the mean ε₂, smoothed by 0.1 eV, has peaks of 13 at 0.9 eV, 18 at 2.4 eV and 13 at 4.4 eV.", "With the ions held, the mean permittivity is 17.97 in the static limit, for a long-wave index of 4.24 and a birefringence of 1.361. At 589 nm the mean refractive index is 4.56 (3.62 along a, 4.57 along b and 5.36 along c), with a birefringence of 1.743. That photon's energy lies above the direct gap, so the index there is the real part of a complex one, and can change fast with the wavelength. The mean index doesn't rise from 656 nm to 486, where it is 4.18 and 3.34, so it has no Abbe number.", "Sunlight (AM1.5G) offers 66.9 mA/cm² above the band gap of 0.41 eV, of which a film 500 nm thick on a mirror, with no reflection at its front, absorbs 62.9. With only the radiative loss of a perfect absorber with that gap, the film's efficiency would be 9.4%.", "The shift exceeds the gap that it corrects, so the strength of the absorption near the edge is uncertain. With Tl, spin–orbit coupling could lower the edge by anything from almost nothing to about 1.2 eV, and no value from this spectrum is corrected for that. If p, d or f levels of Tl and Te form a band edge, spin–orbit coupling mixes them, which can brighten a weak or forbidden transition, though not one that parity forbids, and can shrink the spread between polarisations."], "on_the_method": {"known_error": "Our tests don't cover a spectrum that fails its checks."}}, "run_times": {"this_property": ["HSE06 single point with band energies, 2 runs (12 atoms, 81 k-points): 56 s (bands at 4 k-points) and 84 s (bands at 5 k-points) on 16 vCPUs (Intel Xeon).", "HSE06 single point (12 atoms, 81 k-points): 1.8 min on 16 vCPUs (Intel Xeon).", "r²SCAN+rVV10 single point with independent-particle optics (12 atoms, 270 k-points, 159 bands, k·p interpolation between the k-points): 26 s on 16 vCPUs (AMD EPYC).", "r²SCAN+rVV10 single point with independent-particle optics (12 atoms, 270 k-points, 1 k-point for the optics, 26 empty bands): 14 s on 16 vCPUs (AMD EPYC).", "Together these used 76 vCPU-minutes."]}}